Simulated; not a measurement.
{"formula": "La4Pd3Si", "space_group": "Pmm2", "property": "relaxed structure and formation energy", "method": {"name": "r²SCAN", "program": "dft", "known_error": "On alloys and other crystals with few anions or none in our tests, it missed measured formation enthalpies by 0.05 eV per atom and volumes by 1.5% on average. Its competing phases and elements may have used one too. Put on one zero, their energies agreed within 0.13 meV per atom in nine of ten, but about one magnetic run in fifty ended in another state."}, "notes": ["A learned potential took the relaxation's first steps, and DFT finished it. No distortion of lower symmetry was looked for, except any that an order of spins or orbitals brings, so the crystal may be unstable against one.", "The hull is built from a list of measured and predicted phases of these elements, in the same method. Most of those were relaxed by a learned potential and then loosely by DFT, which in a few left the potential's cell as it was.", "In our tests the cohesive energies of 22 transition metals missed by 0.4 eV per atom on average, and a compound carries its elements' errors in proportion.", "The states at the Fermi level are averaged over about 0.1 eV.", "A label such as La1 counts that element's sites, in the structure's order.", "The formation energy is relative to double hcp La, fcc Pd (ferromagnetic in r²SCAN, unlike the real metal; the moments lower that metal by about 10 meV per Pd atom) and diamond Si.", "Our list of phases has no other structure of this formula, so none was compared."], "structure": {"cell": {"a": 4.15, "b": 4.435, "c": 11.3}, "sites": [["La", "1a", 0, 0, 0], ["La", "1b", 0, 0.5, 0.2733], ["La", "1c", 0.5, 0, 0.5038], ["La", "1d", 0.5, 0.5, 0.7733], ["Pd", "1a", 0, 0, 0.7231], ["Pd", "1b", 0, 0.5, 0.5512], ["Pd", "1c", 0.5, 0, 0.2114], ["Si", "1d", 0.5, 0.5, 0.0626]], "relaxed_in": "r²SCAN", "before_relaxation": {"source": "a calculated one from the Alexandria database", "space_group": "Pmm2", "cell": {"a": 4.151, "b": 4.458, "c": 11.254}, "sites": [["La", "1a", 0, 0, 0], ["La", "1b", 0, 0.5, 0.2741], ["La", "1c", 0.5, 0, 0.5041], ["La", "1d", 0.5, 0.5, 0.7771], ["Pd", "1a", 0, 0, 0.7229], ["Pd", "1b", 0, 0.5, 0.551], ["Pd", "1c", 0.5, 0, 0.2123], ["Si", "1d", 0.5, 0.5, 0.0634]]}}, "values": {"formation_energy_eV_per_atom": -0.816, "energy_above_hull_meV_per_atom": 24, "cohesive_energy_eV_per_atom": 4.9, "band_gap_eV": 0.0, "states_at_fermi_level_per_eV_per_atom": 0.72, "unenhanced_sommerfeld_coefficient_mJ_per_K2_per_mol_of_atoms": 1.69, "density_g_per_cm3": 7.21, "volume_Å3_per_atom": 26.0, "magnetic_order": "none", "dimensions_of_bonding": 3, "is_polar": true, "nearest_neighbours_Å": {"Pd–Si": 2.78, "Pd–Pd": 2.95, "La–Pd": 3.08, "La–Si": 3.12}, "neighbours": {"La1": "4 Si at 3.12 Å, 3 Pd (1 at 3.13 and 2 at 3.16 Å) and 6 La (2 at 3.80 and 4 at 3.97 Å)", "La2": "5 Pd (4 at 3.12 and 1 at 3.14 Å), 2 Si at 3.16 Å and 6 La (2 at 3.80 and 4 at 4.00 Å)", "La3": "7 Pd (4 at 3.08, 2 at 3.23 and 1 at 3.30 Å) and 6 La (2 at 3.77 and 4 at 4.00 Å)", "La4": "6 Pd (4 at 3.09 and 2 at 3.26 Å), 1 Si at 3.27 Å and 6 La (2 at 3.77 and 4 at 3.97 Å)", "Pd1 and Pd2": "2 Pd at 2.95 Å and 7 La at 3.08 to 3.26 Å", "Pd3": "2 Si at 2.78 Å (106° apart) and 7 La (4 at 3.12, 2 at 3.16 and 1 at 3.30 Å)", "Si": "2 Pd at 2.78 Å (106° apart) and 7 La (4 at 3.12, 2 at 3.16 and 1 at 3.27 Å)"}, "lowest_mixture_of_other_formulas": [{"formula": "LaPd", "space_group": "Cmcm", "share_of_atoms": 0.688, "formation_energy_eV_per_atom": -0.844, "structure_is_from": "the Materials Project"}, {"formula": "La4Si3", "space_group": "I-43d", "share_of_atoms": 0.219, "formation_energy_eV_per_atom": -0.762, "structure_is_by_analogy": true}, {"formula": "LaPdSi", "space_group": "P2_1/c", "share_of_atoms": 0.094, "formation_energy_eV_per_atom": -0.994, "structure_is_from": "the Materials Project"}], "energy_above_that_mixture_meV_per_atom": 24}, "notes_on_the_results": {"notes": ["No lower state came from starting with parallel or opposed spins."]}, "run_times": {"relaxation_and_ground_state": ["The learned potential PET-MAD, first guess at the structure, which DFT may not use (8 atoms): 15 s on 4 vCPUs (Intel Xeon).", "r²SCAN single point, 11 runs (8 atoms): from 18 s (168 k-points, light settings) to 55 s (168 k-points, spin-polarised, light settings) on 4 vCPUs (AMD EPYC), summing to 7.0 min.", "r²SCAN single point, 2 runs (16 atoms, spin-polarised, light settings): 46 s (84 k-points) and 56 s (96 k-points) on 16 vCPUs (AMD EPYC).", "r²SCAN relaxation (8 atoms, 196 k-points, 6 steps): 19 s on 16 vCPUs (AMD EPYC).", "r²SCAN single point with band energies (8 atoms, 240 k-points, bands at 207 k-points): 20 s on 16 vCPUs (AMD EPYC).", "Together these used 67 vCPU-minutes."]}}